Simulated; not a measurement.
{"formula": "Na3Fe(NH3)(CN)5·7H2O", "space_group": "P-1", "property": "effective masses", "method": {"name": "r²SCAN+rVV10 without spin–orbit coupling or phonons, as the bare bands' conductivity masses, averaged over each edge's carriers at 300 K", "program": "The DFT code and BoltzTraP2 26.3.1"}, "notes": ["A carrier's mass is the harmonic mean over directions.", "The distance to the next band is the least at one k-point, among the states within 0.1 eV of the edge.", "A density-of-states mass gives the effective density of states at 300 K, and can lie under the conductivity mass where a band isn't parabolic.", "Values are capped at 50 mₑ. A heavier mass is only rough, and the interpolation's noise can make it far too light.", "Coordinates of k are in the reciprocal axes of the conventional cell.", "The remaining notes are on the crystal's structure and ground state.", "The gap in r²SCAN+rVV10 is typically 20 to 30% too narrow, by our tests."], "caution": "Some of these results are doubtful; see the notes after them.", "structure": {"cell": {"a": 8.135, "b": 9.379, "c": 11.165, "alpha": 92.97, "beta": 102.44, "gamma": 114.12}, "sites": [["Na", "2i", 0.0052, 0.0781, 0.2612], ["Na", "2i", 0.0366, 0.3348, 0.9525], ["Na", "2i", 0.3659, 0.1273, 0.6504], ["Fe", "2i", 0.3476, 0.6215, 0.6555], ["C", "2i", 0.1355, 0.4938, 0.7056], ["C", "2i", 0.2304, 0.7537, 0.6028], ["C", "2i", 0.4428, 0.2481, 0.397], ["C", "2i", 0.4465, 0.7381, 0.8095], ["C", "2i", 0.4659, 0.4933, 0.7078], ["O", "2i", 0.0844, 0.1462, 0.6433], ["O", "2i", 0.0808, 0.3161, 0.1735], ["O", "2i", 0.1323, 0.9468, 0.1342], ["O", "2i", 0.2219, 0.6242, 0.0406], ["O", "2i", 0.3111, 0.3431, 0.9359], ["O", "2i", 0.3206, 0.0238, 0.84], ["O", "2i", 0.3357, 0.8698, 0.3312], ["N", "2i", 0.0036, 0.4174, 0.7395], ["N", "2i", 0.1567, 0.8362, 0.5761], ["N", "2i", 0.238, 0.4844, 0.4823], ["N", "2i", 0.3119, 0.1676, 0.4296], ["N", "2i", 0.4556, 0.5835, 0.2561], ["N", "2i", 0.4923, 0.1889, 0.0892], ["H", "2i", 0.0038, 0.1409, 0.5626], ["H", "2i", 0.0245, 0.383, 0.198], ["H", "2i", 0.2158, 1.0191, 0.092], ["H", "2i", 0.0931, 0.2376, 0.6932], ["H", "2i", 0.0971, 0.4407, 0.4536], ["H", "2i", 0.2134, 0.3863, 0.2025], ["H", "2i", 0.2294, 0.7668, 0.3214], ["H", "2i", 0.2188, 0.9299, 0.202], ["H", "2i", 0.2675, 0.3888, 0.4802], ["H", "2i", 0.2896, 0.5461, 0.4163], ["H", "2i", 0.3217, 0.9389, 0.3921], ["H", "2i", 0.306, 0.6818, 0.9919], ["H", "2i", 0.3037, 0.6231, 0.1182], ["H", "2i", 0.3697, 0.9452, 0.8474], ["H", "2i", 0.3744, 0.0871, 0.9225], ["H", "2i", 0.3825, 0.3045, -0.0042], ["H", "2i", 0.3909, 0.391, 0.8825]], "relaxed_in": "r²SCAN+rVV10", "starting_structure": "a measured one from the Crystallography Open Database"}, "values": {"electron_mass_mₑ": 6.9, "electron_masses_by_direction_mₑ": {"along a": 2.4, "at 6° from the normal to the ac plane": "over 50", "at 3° from the normal to the ab plane": "over 50"}, "electron_density_of_states_mass_mₑ": 7.9, "effective_density_of_conduction_states_at_300_K_per_cm3": 5.6e+20, "conduction_bottom_at": "zone-boundary point k = (0, 0, 0.5)", "distance_to_the_next_conduction_band_eV": 0.12, "hole_mass_mₑ": "over 50", "hole_masses_by_direction_mₑ": {"at 14° from a": 45, "at 18° from the normal to the ab plane": "over 50", "at 4° from the normal to the ac plane": "over 50"}, "hole_density_of_states_mass_mₑ": 19, "effective_density_of_valence_states_at_300_K_per_cm3": 2.1e+21, "valence_top_at": "zone-boundary point k = (0, 0, 0.5)", "distance_to_the_next_valence_band_eV": 0.0}, "ground_state": {"method": "r²SCAN+rVV10", "program": "dft", "energy_above_hull_meV_per_atom": 111, "magnetic_order": "none"}, "notes_on_the_results": {"notes": ["Electrons, whose edge lies at the zone-boundary point k = (0, 0, 0.5): 2.37 mₑ along a, 130 at 6° from the normal to the ac plane and 280 at 3° from the normal to the ab plane, with a harmonic mean of 6.93. Their density-of-states mass, with all bands and valleys, is 7.89 mₑ. At the edge's own wavevector, the next band lies 0.25 eV higher. Among the states within 0.1 eV of the edge, that vertical distance falls to about 0.12 eV.", "Holes, whose edge lies at the zone-boundary point k = (0, 0, 0.5): 45.4 mₑ at 14° from a, 96 at 18° from the normal to the ab plane and 250 at 4° from the normal to the ac plane, with a harmonic mean of 83. Their density-of-states mass, with all bands and valleys, is 19.1 mₑ. At the edge's own wavevector, the next band lies 0.04 eV lower. Among the states within 0.1 eV of the edge, that vertical distance falls to zero.", "HSE06 puts the conduction bottom at Γ, so the electrons' masses may differ from these.", "HSE06 puts the valence top at zone-boundary point k = (0.5, −0.5, 0), so the holes' masses may differ from these.", "The remaining notes are on the crystal's structure and ground state.", "Its volume ends 6% smaller than in the measured structure from which it began."], "on_the_method": {"known_error": "We have no test on bands as narrow as its electrons' and holes', whose masses depend strongly on the functional, and whose real carriers often hop as small polarons."}}, "run_times": {"this_property": ["r²SCAN+rVV10 single point with band energies, 5 runs (78 atoms, 18 k-points): from 19 s (bands at 1 k-point) to 95 s (bands at 320 k-points) on 16 vCPUs (AMD EPYC), summing to 5.2 min.", "BoltzTraP2, band interpolation and Boltzmann transport (78 atoms, 8 bands, 292 irreducible k-points): 3 s on 4 vCPUs (AMD EPYC).", "Together these used 84 vCPU-minutes."]}}